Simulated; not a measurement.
{"property": "adsorption energy", "adsorbate": "SiH3(NiPr2)", "adsorbate_name": "(diisopropylamino)silane", "adsorbate_formula": "C6H17NSi", "surface": "bare bixbyite Y₂O₃(111)", "series": ["Adsorption of the monoaminosilanes on bare bixbyite Y₂O₃(111), changing the amino group", "Adsorption of SiH3(NiPr2) on bare oxides, changing the oxide", "Adsorption of SiH3(NiPr2) on bixbyite Y₂O₃(111), changing how the surface is ended"], "definition": "The energy of the slab with one adsorbate, less those of the relaxed clean slab and the free adsorbate, so that a negative one means binding. It has no zero-point, thermal or spin–orbit term.", "method": "Plane-wave PAW DFT, with a dipole correction and Gaussian smearing of 0.01 eV, extrapolated to none. r²SCAN+rVV10 relaxed the slabs at a cutoff of 570 eV with the Γ point. rev-vdW-DF2, RPBE-D3, HSE06-D3 and ωB97M-V are self-consistent single points on those structures, at 510 eV (570 for ωB97M-V). D3 is the dftd3 library's, with zero damping for RPBE and Becke–Johnson damping for HSE06. The free adsorbate is in a box, at Γ, relaxed from a conformer that the learned potential OrbMol chose. The DFT code's cutoffs are the middle of a smooth edge, and its single points have its search for lower electronic states. The slab's runs have no spin, and that with the adsorbate was tested for a magnetic state.", "slab": "The slab was cut from the bulk crystal, with 3 trilayers, of which the lowest is held. Its back is bare and relaxed. Its cell has 72 O and 48 Y, and one adsorbate on one side, which is 0.52 per nm².", "search": "The learned potential PET-MAD with D3 and another learned potential proposed poses from 240 starts and 48 further moves. DFT took a few steps in 10 trials, and went on to relax 4. The search was for the whole molecule, and didn't look for its reactions, whose products may lie much lower. Starts were put in contact, so a barrier may lie between the gas and a structure here.", "known_errors": "Against 25 measured energies of small molecules on bare MgO, TiO₂ and ZnO, r²SCAN+rVV10 passed our check. It missed them by 0.12 eV on average (20% of their mean), always binding too strongly, and changes between like cases by 0.08 eV (23%). The other methods' errors in the energies were 9% in rev-vdW-DF2, 17% in RPBE-D3, 24% in HSE06-D3 and 19% in ωB97M-V. None of those adsorbates had Si, so this case counts as unchecked. In 76 adsorptions of molecules on silicon and, less often, its oxide and nitride, mostly weak ones, the mean differences from our values corrected to CCSD(T) were 8% (0.05 eV) for r²SCAN+rVV10, 10% for rev-vdW-DF2, 12% for ωB97M-V, 15% for RPBE-D3 and 17% for HSE06-D3. In 70 random cases, two searches that were at least as thorough as this one differed by over 0.05 eV in five (by up to 1.2 eV, or about 50%), and in a sixth only one of them found a minimum with the molecule whole. So a lower structure is missed in a few per cent or more. In 25 cases, 1.3 to 2 times the area moved the energy by 0.02 eV on average (1%), and 0.19 at most. In 27 cases on nine crystalline faces, a slab half as thick again moved it by 0.01 eV on average (1%) and 0.08 at most, but on rutile TiO₂(110) the thickness moved it by up to 0.3 eV (12%).", "adsorption_energy_eV": {"r²SCAN+rVV10": -1.79, "rev-vdW-DF2": -1.4, "RPBE-D3": -1.38, "HSE06-D3": -2.09, "ωB97M-V": -1.86}, "agreement": "The 5 functionals agree on the sign. They span 0.71 eV, or 40% of r²SCAN+rVV10's value.", "log10_of_the_desorption_rate_per_s": {"about": "Only an estimate, which takes the binding energy for the barrier. Its prefactor of 1e16 per second is assumed, and could be off by two or three powers of ten. Each 0.1 eV of error in the energy is about another, and r²SCAN+rVV10 mostly binds too strongly, so the true rate is probably higher, and may lie outside the range. A reaction may come first.", "150 °C": {"r²SCAN+rVV10": -5, "range_over_the_functionals": [-9, 0]}, "300 °C": {"r²SCAN+rVV10": 0, "range_over_the_functionals": [-2, 4]}}, "in_r²SCAN+rVV10": {"geometry": {"about": "A bond here is a distance within 0.4 Å of the sum of two covalent radii, or 0.3 Å with H.", "binding": "Its Si is bonded to 1 O of the surface; 1 of its H is bonded to 1 Y of the surface; its N is bonded to 1 Y of the surface.", "bonds_to_the_surface": {"adsorbate Si (which had bonds to 3 H and 1 N) to surface O (which had bonds to 3 Y)": {"ang": [1.7], "bond_index_ICOBI": [0.63]}, "adsorbate H (which had bonds to 1 Si) to surface Y (which had bonds to 5 O)": {"ang": [2.28], "bond_index_ICOBI": [0.2]}, "adsorbate N (which had bonds to 2 C and 1 Si) to surface Y (which had bonds to 5 O)": {"ang": [2.77], "bond_index_ICOBI": [0.2]}}, "height_of_its_lowest_Si_over_the_outermost_O_ang": 1.29, "its_most_changed_bonds_free_and_adsorbed_ang": {"Si–H": [[1.485, 1.676], [1.484, 1.538], [1.495, 1.504]], "Si–N": [[1.715, 1.818]], "C–N": [[1.471, 1.495], [1.469, 1.487]]}, "angles_free_and_adsorbed_deg": {"at its bonded N": [[117.0, 118.6, 122.6], [112.7, 116.7, 118.1]]}, "largest_move_in_the_slab_but_for_H_ang": {"Y": 0.17}, "shortest_distance_to_its_periodic_images_ang": 9.13}, "parts_of_the_energy_eV": {"straining_the_slab": 0.49, "straining_the_adsorbate": 2.14, "joining_the_two_in_those_shapes": -4.42}, "rVV10's_term_within_the_whole_eV": -0.63, "bader_charges_e": {"net_on_the_adsorbate's_atoms": 0.0, "at_its_closest_bonds_before_and_after": {"adsorbate Si (which had bonds to 3 H and 1 N)": [2.9, 3.01], "surface O (which had bonds to 3 Y)": [-1.46, -1.6], "adsorbate H (which had bonds to 1 Si)": [-0.7, -0.73], "adsorbate N (which had bonds to 2 C and 1 Si)": [-1.54, -1.45]}}, "dipole_of_the_free_adsorbate_debye": 1.41, "shift_of_the_vacuum_level_on_adsorption_eV": 0.01, "other_relaxed_structures": [{"binding": "Its Si is bonded to 1 O of the surface; 2 of its H are each bonded to 1 Y of the surface; 1 of its C is bonded to 1 Y of the surface.", "closest_bonds": ["adsorbate Si (which had bonds to 3 H and 1 N) to surface O (which had bonds to 3 Y), 1.74 Å", "adsorbate H (which had bonds to 1 Si) to surface Y (which had bonds to 5 O), 2.19 Å"], "energy_from_the_same_zero_eV": -1.65}, {"binding": "Its Si is bonded to 1 O of the surface; 2 of its H are each bonded to 1 Y of the surface.", "closest_bonds": ["adsorbate Si (which had bonds to 3 H and 1 N) to surface O (which had bonds to 3 Y), 1.73 Å", "adsorbate H (which had bonds to 1 Si) to surface Y (which had bonds to 5 O), 2.34 Å"], "energy_from_the_same_zero_eV": -1.64}, {"binding": "Its Si is bonded to 1 O of the surface; 1 of its H is bonded to 1 Y of the surface; 1 of its C is bonded to 1 Y of the surface; its N is bonded to 1 Y of the surface.", "closest_bonds": ["adsorbate Si (which had bonds to 3 H and 1 N) to surface O (which had bonds to 3 Y), 1.71 Å", "adsorbate H (which had bonds to 1 Si) to surface Y (which had bonds to 5 O), 2.25 Å"], "energy_from_the_same_zero_eV": -1.55}], "structure": {"about": "In Å, from the slab's nearest atom, with z along the outward normal.", "cell_ang": [[14.966, 0.0, 0.0], [-7.483, 12.961, 0.0], [0.0, 0.0, 29.0]], "adsorbate": ["Si 0.16 0.24 1.68", "H -0.75 -0.11 2.83", "H 0.96 -1.07 1.78", "H -0.83 1.58 1.46", "C 2.65 3.58 1.98", "C 1.39 2.74 2.21", "C 0.79 3.05 3.58", "N 1.61 1.30 1.94", "C 2.72 0.72 2.76", "C 2.28 0.01 4.04", "C 3.60 -0.22 1.93", "H 3.30 3.62 2.86", "H 3.24 3.15 1.16", "H 2.38 4.62 1.74", "H 0.64 3.03 1.46", "H 1.50 2.84 4.38", "H -0.11 2.46 3.74", "H 0.52 4.11 3.65", "H 3.35 1.56 3.05", "H 1.74 -0.91 3.80", "H 1.63 0.64 4.64", "H 3.15 -0.25 4.64", "H 3.93 0.28 1.00", "H 4.49 -0.51 2.50", "H 3.03 -1.13 1.68"], "nearest_atoms_of_the_slab": ["O 0.00 0.00 0.00", "Y -1.69 1.35 -0.63", "O 3.83 2.17 -1.03", "O 2.21 -3.12 0.38", "O 0.21 2.69 -1.03", "Y 4.34 4.40 -0.87", "Y 4.03 -2.29 -0.49", "Y 0.57 -2.12 -0.64", "Y 1.89 1.19 -0.82", "Y 6.01 1.38 -0.65", "O 2.48 5.61 -1.00", "O 5.55 -0.77 -1.27", "O 2.46 -0.88 -1.36", "Y 0.31 4.93 -0.86", "O 6.15 3.46 -0.07", "O -3.44 0.08 -0.09", "O -1.42 -2.81 0.09", "O 0.19 6.97 -0.06", "O -3.27 2.71 -1.28"]}}, "orbital_levels_from_the_vacuum_eV": {"about": "A thin slab's edges differ from a thick crystal's, and may be those of either face. An empty level within 1.2 eV of the vacuum is left out.", "r²SCAN+rVV10": {"clean_slab_over_the_whole_zone": {"highest_filled": -5.7, "lowest_empty": -2.19}, "free_adsorbate": {"highest_filled": -5.15}, "with_the_adsorbate_on_the_mesh": {"highest_filled": -5.45, "lowest_empty": -2.14, "shares_of_those_on_the_adsorbate": [0.72, 0.03]}}, "HSE06": {"clean_slab_over_the_whole_zone": {"highest_filled": -6.37, "lowest_empty": -1.99}, "free_adsorbate": {"highest_filled": -5.83}, "with_the_adsorbate_on_the_mesh": {"highest_filled": -5.96, "lowest_empty": -1.95, "shares_of_those_on_the_adsorbate": [0.78, 0.01]}}}, "runs_below": "They are those on the slab with its adsorbate, and any that ran out of memory. The references' had like inputs, and are left out with their warnings. The first steps were stopped after six on purpose, which the DFT code can call a failure.", "run_times": ["relaxations with a learned potential, and not DFT (145 atoms): 47 s on one shared H100.", "search for poses with the learned potential PET-MAD-S 1.6.0 and D3 (145 atoms): 1,908 s on 16 vCPUs (AMD EPYC).", "r²SCAN+rVV10 first steps from several poses in the DFT code, 3 runs (145 atoms): 323 to 616 s each on 8 vCPUs (AMD EPYC).", "r²SCAN+rVV10 relaxation, 4 runs (145 atoms): 179 to 298 s each on 8 vCPUs (AMD EPYC).", "r²SCAN+rVV10 single point, 4 runs (145 atoms): 184 to 320 s each on 16 vCPUs (AMD EPYC, Intel Xeon).", "rev-vdW-DF2 and RPBE single points (145 atoms): 134 s on 8 vCPUs (Intel Xeon).", "HSE06 single point (145 atoms): 556 s on 8 vCPUs (AMD EPYC).", "run in the DFT code that needed more memory: 288 s on 8 vCPUs (AMD EPYC).", "ωB97M-V single point (145 atoms): 1,584 s on 16 vCPUs (AMD EPYC)."]}